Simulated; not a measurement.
{"formula": "La4NiRu2", "space_group": "Fdd2", "property": "Mössbauer parameters", "of": {"nucleus": "99Ru"}, "method": {"name": "r²SCAN", "program": "dft", "known_error": "In our tests its isomer shifts missed 11 measured ones by 0.06 mm/s on average, of a range of 1.9."}, "notes": ["The parameters are for atoms at rest. Velocities are for the γ ray of 89.4 keV. The coupling is eQVzz, for the excited level's tabulated quadrupole moment Q of +231 mb (Stone, IAEA, INDC(NDS)-0833, 2021).", "The isomer shift is against Ru metal, from the density at the nucleus by a straight line that is fitted to the measured shifts of 11 sites. Four of those are complex ions, which we calculated in salts of our own choice. We haven't compared this nucleus's calculated couplings with measured ones."], "structure": {"cell": {"a": 12.716, "b": 12.777, "c": 8.812}, "sites": [["La", "16b", 0.0618, 0.1309, 0], ["La", "16b", 0.1205, 0.4209, 0.8463], ["Ni", "8a", 0, 0, 0.7091], ["Ru", "16b", 0.04, 0.1886, 0.2778]], "relaxed_in": "r²SCAN", "starting_structure": "a calculated one from the Alexandria database"}, "values": {"sites": {"Ru": {"isomer_shift_mm_per_s": 0.05, "quadrupole_coupling_mm_per_s": -0.74, "Vzz_1e21_V_per_m2": -9.53, "asymmetry": 0.16, "Vzz_axis": "at 86° to its shortest bond (to La)"}}}, "ground_state": {"method": "r²SCAN", "program": "dft", "energy_above_hull_meV_per_atom": 84, "magnetic_order": "none"}, "notes_on_the_results": {"notes": ["By Löwdin's projections, Ru's d orbitals hold 7.58 electrons, and dxy + dx²−y² − (dxz + dyz)/2 − dz² is −0.09, with z along the axis of Vzz. These counts move charge from anions to cations, so they compare only between sites with like neighbours, and to about 0.03 electron. A positive imbalance makes Vzz more positive, but uneven p orbitals, which aren't counted, often outweigh it.", "The remaining notes are on the crystal's structure and ground state.", "The crystal's relaxation began in space group Cc with 14 atoms in the primitive cell, and ended within 0.03 Å of the higher symmetry of space group Fdd2."]}, "run_times": {"this_property": ["r²SCAN single point with electric field gradients, 2 runs (14 atoms): 48 s (500 k-points) and 78 s (256 k-points) on 16 vCPUs.", "r²SCAN single point (14 atoms, 256 k-points): 40 s on 16 vCPUs (AMD EPYC).", "Together these used 44 vCPU-minutes."]}}